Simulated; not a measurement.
{"formula": "Cs2KLiTe2", "space_group": "Ibam", "property": "orbital make-up of the electronic states", "method": {"name": "r²SCAN+rVV10, with Löwdin's projections of the states", "program": "our DFT code", "known_error": "In our tests on 61 crystals, our DFT code and VASP agreed within 0.05 eV on a centre and 1 point on a share nine times in ten, but another choice of orbitals often changes a share by 10 to 60% of itself, and typically moves a centre by 0.1 eV, or by 0.3 for an early metal's d and 0.7 for a metal's p."}, "notes": ["Our DFT code projects the states on free atoms' orbitals, made orthogonal by Löwdin's method, and our own script averages over energy, so counts and shares are approximate.", "A shell's centre is the mean energy of the middle 80% of its filled states, over all its element's atoms, and its marks are the means around their 10% and 90% points. Its count includes its share of the bonds, so a formally empty shell has one too.", "Energies are from the valence-band top, and states are counted down to −17 eV. A shell may have gaps between its marks, so its centre is a mean and needn't be a level. Weight in a distant band can pull a mark far out, and the centre too.", "The shares of the highest filled and the lowest empty state are means over any states that are degenerate with them. Those within 0.3 eV can differ, since a flatter band nearby can outweigh that state.", "The empty d shell of Cs isn't projected on, so the other atoms' shares take in part of that weight.", "These states are calculated without spin–orbit coupling, which would split Cs 5p and Te 5p.", "The remaining notes are on the crystal's structure and ground state.", "The gap in r²SCAN+rVV10 is typically 20 to 30% too narrow, by our tests.", "With spin–orbit coupling a gap in r²SCAN+rVV10 is usually too narrow, so it needn't be nearer the real one than the gap without."], "caution": "Some of these results are doubtful; see the notes after them.", "structure": {"cell": {"a": 7.791, "b": 16.601, "c": 7.502}, "sites": [["Cs", "8j", 0.2491, 0.3294, 0], ["K", "4a", 0, 0, 0.25], ["Li", "4b", 0.5, 0, 0.25], ["Te", "8j", 0.2089, 0.5988, 0]], "relaxed_in": "r²SCAN+rVV10", "starting_structure": "a calculated one from the Alexandria database"}, "values": {"filled_shells": {"Cs 5p": {"electrons_per_atom": 6.0, "centre_eV": -8.58, "lower_mark_eV": -9.0, "upper_mark_eV": -8.3}, "K 3p": {"electrons_per_atom": 6.0, "centre_eV": -13.76, "lower_mark_eV": -13.9, "upper_mark_eV": -13.7}, "Te 5s": {"electrons_per_atom": 1.8, "centre_eV": -9.11, "lower_mark_eV": -9.5, "upper_mark_eV": -8.3}, "Te 5p": {"electrons_per_atom": 5.3, "centre_eV": -0.61, "lower_mark_eV": -1.3, "upper_mark_eV": -0.2}}, "shares_within_0.3_eV_of_the_valence_band_top_percent": {"Te 5p": 94, "the rest": 5}, "shares_within_0.3_eV_of_the_conduction_band_bottom_percent": {"Te 5s": 12, "Te 5p": 3, "the rest": 84}, "shares_of_the_highest_filled_state_percent": {"Te 5p": 97, "the rest": 3}, "shares_of_the_lowest_empty_state_percent": {"Te 5s": 23, "Te 5p": 1, "the rest": 76}}, "ground_state": {"method": "r²SCAN+rVV10", "program": "our DFT code", "energy_above_hull_meV_per_atom": 40, "magnetic_order": "none"}, "notes_on_the_results": {"notes": ["The highest energy at which Cs 5p holds most of the states is −8.16 eV, and the next band begins 6.70 eV above that. The highest energy at which K 3p holds most of the states is −13.61 eV, and the next band begins 4.00 eV above that.", "The rest of the states lies in shells that aren't named, such as most elements' outer s, or in no orbital, as between the atoms. At the conduction-band bottom it is so large that the named shells are a poor description. Most metals' empty p shells aren't projected on, so their neighbours' counts and shares take in part of that weight."]}, "run_times": {"this_property": ["Our DFT code, r²SCAN+rVV10 single point with density of states (12 atoms, 4×4×4 k-mesh, 8×8×8 k-mesh for the density of states): 45 s on 16 vCPUs (Intel Xeon)."]}}